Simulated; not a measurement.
{"formula": "SbNS2Cl6", "space_group": "Immm", "property": "relaxed structure and formation energy", "method": {"name": "r²SCAN+rVV10", "program": "dft", "known_error": "On crystals of molecules or chains in our tests, it missed measured formation enthalpies by 0.07 eV per atom and volumes by 3% on average. Its competing phases and elements may have used any of our builds. Put on one zero, their energies agreed within 0.13 meV per atom in nine of ten, but about one magnetic run in fifty ended in another state."}, "notes": ["A learned potential took the relaxation's first steps, and DFT finished it. No distortion of lower symmetry was looked for, except any that an order of spins or orbitals brings, so the crystal may be unstable against one.", "The values with spin–orbit coupling rest on a further run, with no atom moved. All the others leave it out.", "The hull is built from a list of measured and predicted phases of these elements, in the same method. Most of those were relaxed by a learned potential and then loosely by DFT, which in a few left the potential's cell as it was.", "The cohesive energy is relative to free atoms, and not to free molecules.", "A label such as Cl1 counts that element's sites, in the structure's order.", "Our list of phases has no other structure of this formula, so none was compared."], "caution": "Some of these results are doubtful; see the notes after them.", "structure": {"cell": {"a": 6.994, "b": 7.884, "c": 9.14}, "sites": [["Sb", "2a", 0, 0, 0], ["N", "2c", 0.5, 0.5, 0], ["S", "4h", 0, 0.1894, 0.5], ["Cl", "4g", 0, 0.3014, 0], ["Cl", "8m", 0.2452, 0, 0.1834]], "relaxed_in": "r²SCAN+rVV10", "before_relaxation": {"source": "a measured one from the Crystallography Open Database", "space_group": "Immm", "cell": {"a": 7.07, "b": 7.976, "c": 9.299}, "sites": [["Sb", "2a", 0, 0, 0], ["N", "2c", 0.5, 0.5, 0], ["S", "4h", 0, 0.1834, 0.5], ["Cl", "4g", 0, 0.2947, 0], ["Cl", "8m", 0.2389, 0, 0.1778]]}}, "values": {"formation_energy_eV_per_atom": -0.534, "energy_above_hull_meV_per_atom": 72, "cohesive_energy_eV_per_atom": 2.7, "band_gap_eV": 1.81, "gap_is_direct": true, "least_direct_gap_eV": 1.81, "density_g_per_cm3": 2.72, "volume_Å3_per_atom": 25.2, "magnetic_order": "none", "formation_energy_with_spin_orbit_eV_per_atom": -0.531, "band_gap_with_spin_orbit_eV": 1.81, "least_direct_gap_with_spin_orbit_eV": 1.81, "dimensions_of_bonding": 0, "is_polar": false, "nearest_neighbours_Å": {"N–S": 1.49, "Sb–Cl": 2.38}, "neighbours": {"Sb": "6 Cl (2 at 2.38 and 4 at 2.40 Å) [SbCl₆ octahedron]", "N": "2 S at 1.49 Å (180° apart)", "S": "1 N at 1.49 Å", "Cl1": "1 Sb at 2.38 Å", "Cl2": "1 Sb at 2.40 Å"}, "lowest_mixture_of_other_formulas": [{"formula": "SbSCl9", "space_group": "R-3m", "share_of_atoms": 0.55, "formation_energy_eV_per_atom": -0.695, "structure_is_from": "the Materials Project"}, {"formula": "SbCl3", "space_group": "Pnma", "share_of_atoms": 0.2, "formation_energy_eV_per_atom": -1.099, "structure_is_from": "the Materials Project"}, {"formula": "S", "share_of_atoms": 0.15}, {"formula": "N2", "space_group": "P4_2/mnm", "share_of_atoms": 0.1, "formation_energy_eV_per_atom": -0.047, "structure_is_from": "the Materials Project"}], "energy_above_that_mixture_meV_per_atom": 72}, "measured": ["Measured at an unlisted temperature: a = 7.070 Å, b = 7.976 Å and c = 9.299 Å (Faggiani et al., Inorganic Chemistry 17, 2975, 1978; COD 4344270). The relaxed volume is 3.9% smaller. In the measured cell, the relaxed fractional coordinates put every atom within 0.07 Å of its measured place. One S atom's nearest N in the measured crystal lies at 1.46 Å, and in the relaxed one those two lie 1.49 Å apart. Either the calculation or the measurement may be at fault, since published coordinates are often much less sure than the cell.", "Measured: volume 26.22 Å³/atom (diffraction)."], "notes_on_the_results": {"notes": ["The strongest bonds, judged by their lengths, form separate SbCl₆ and NS₂ groups, and the shortest contact between those is Cl–Cl at 3.13 Å. That joins two of one kind of part, and not parts of different kinds.", "The formation energy is relative to rhombohedral Sb, N₂ molecules, orthorhombic S₈ and Cl₂ molecules.", "The relaxed crystal is itself among the listed phases, one from the Materials Project, and the Materials Project or the COD lists a sample in its space group.", "No moments survive from a start with parallel spins.", "The band gap is direct, at Γ.", "In our tests on crystals of molecules, so narrow a gap in r²SCAN+rVV10 was typically 25 to 40% narrower than HSE06's, which may itself be too narrow."]}, "run_times": {"relaxation_and_ground_state": ["r²SCAN+rVV10 single point, 2 runs (10 atoms): 6 s (3×3×3 k-mesh) and 12 s (45 k-points, spin-polarised) on 4 vCPUs (AMD EPYC).", "r²SCAN+rVV10 relaxation (10 atoms, 45 k-points, 7 steps): 23 s on 4 vCPUs (AMD EPYC).", "r²SCAN+rVV10 relaxation (10 atoms, 144 k-points, 2 steps): 6 s on 16 vCPUs (AMD EPYC).", "r²SCAN+rVV10 single point with band energies, 2 runs (10 atoms, 45 k-points): 8 s (bands at 4 k-points) and 17 s (bands at 51 k-points) on 4 vCPUs (AMD EPYC).", "r²SCAN+rVV10+SOC single point with band energies (10 atoms, 3×3×3 k-mesh, bands at 9 k-points): 8 s on 16 vCPUs (AMD EPYC).", "Together these used 8.1 vCPU-minutes."]}}